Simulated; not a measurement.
{"formula": "CaMg2As2", "space_group": "P-3m1", "property": "point defect", "of": {"defect": "Ca on Mg's site"}, "method": {"name": "HSE06 supercell at one k-point, with the atoms held where r²SCAN left them after a search in PBEsol, and corrected for its size", "program": "VASP 6.6.1, with our DFT code for the band gap and the permittivities, and pydefect 0.10.1 for the correction"}, "notes": ["Charges from +2 to −2 were calculated, in a supercell of 50 atoms whose images lie 10.4 Å apart. There, at one mean-value k-point, away from Γ, VASP relaxed 15 defect structures with PBEsol, and then, with r²SCAN, the best at each charge that the defect held. A relaxation stops, often at its first step in the second functional, once it is predicted to gain under 4 meV more in the first or 8 meV in the second, and that gain is counted. One that runs out of steps may have up to 50 meV left. The size correction (after Kumagai and Oba) uses a static permittivity of 13.2 to 15.6 by axis.", "VASP then ran HSE06 on one of the defect's structures and on the perfect cell, with the atoms held. Those are the states that were stable in r²SCAN or might become so, and the hybrid hasn't tested any other charge. The valence-band top is the perfect cell's highest level, moved by r²SCAN's step from its k-point to the true top, and the gap of 1.9 eV is HSE06's by our DFT code.", "An electron that might trap itself beside it wasn't sought. Only the nearest neighbours are listed, so longer bonds may be left out.", "The remaining notes are on the crystal's structure and ground state.", "The gap in r²SCAN is typically 20 to 30% too narrow, by our tests."], "values": {"host_band_gap_eV": 1.91, "stable_charges": [0], "transition_levels": []}, "structure": {"cell": {"a": 4.347, "c": 7.117}, "sites": [["Ca", "1a", 0, 0, 0], ["Mg", "2d", "1/3", "2/3", 0.3662], ["As", "2d", "1/3", "2/3", 0.7492]], "relaxed_in": "r²SCAN", "starting_structure": "a measured one from the Crystallography Open Database"}, "ground_state": {"method": "r²SCAN", "program": "our DFT code", "energy_above_hull_meV_per_atom": 0, "magnetic_order": "none"}, "notes_on_the_results": {"notes": ["The defect is neutral at every Fermi level, with no level found in the gap. No positive state was found to be stable in the gap. No negative state was found to be stable in the gap.", "Counting from the valence-band top, the study from r²SCAN's energies, in the same gap, has no level in the gap.", "At a charge of 0, it has 4 As at 2.76 to 2.82 Å and 3 Mg at 3.22 Å, where Mg had 4 As at 2.64 to 2.73 Å and 3 Mg at 3.15 Å."], "on_the_method": {"known_error": "This sort of defect wasn't checked systematically, but donors' levels deeper than 0.1 eV were 0.3 eV from measured ones on average, and anion vacancies' 0.5 eV."}}, "run_times": {"this_property": ["Our DFT code, r²SCAN single point (5 atoms, 108 k-points): 4 s on 4 vCPUs (AMD EPYC).", "Our DFT code, HSE06 single point with band energies (5 atoms, 108 k-points, bands at 2 k-points): 23 s on 16 vCPUs (AMD EPYC).", "Our DFT code, r²SCAN single point with band energies (5 atoms, 196 k-points, bands at 4 k-points): 5 s on 4 vCPUs (AMD EPYC).", "Our DFT code, r²SCAN DFPT Γ-point phonons, permittivity and Born charges with their ground state (5 atoms, 144 k-points, 405-point k-mesh for the density and further k-points of its own for the field's response): 19 s on 16 vCPUs (AMD EPYC).", "pydefect, finite-size charge corrections, 12 runs: 2 s each on 4 vCPUs (AMD EPYC), summing to 24 s.", "Its runs, timed or not, include those on the perfect crystal, and the semilocal search for the defect's structures."]}}